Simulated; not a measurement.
{"formula": "As2SeS2", "space_group": "P2_1/c", "property": "point defect", "of": {"defect": "Se on S's site", "site": ["S", "4e", 0.0602, 0.7044, 0.5987]}, "method": {"name": "r²SCAN+rVV10 supercell at one k-point, searched from several starting structures in PBEsol, corrected for its size, and set against HSE06's band edges", "program": "VASP 6.6.1, with our DFT code for the band edges and the permittivity, and pydefect 0.10.1 for the correction", "known_error": "This sort of defect wasn't checked systematically, but donors' levels deeper than 0.1 eV were 0.4 eV from measured ones on average, and anion vacancies' 0.6 eV; formation energies were 0.5 eV off for Schottky and Frenkel pairs, nearly all in halides, and a like calculation of neutral oxygen vacancies was 0.8 eV off."}, "notes": ["Charges from +2 to −2 were calculated, in a supercell of 60 atoms whose images lie 9.5 Å apart. There, at one mean-value k-point, away from Γ, VASP relaxed 16 defect structures with PBEsol, and then, with r²SCAN+rVV10, the best at each charge that the defect held. A relaxation stops, often at its first step in the second functional, once it is predicted to gain under 4 meV more in the first or 8 meV in the second, and that gain is counted. One that runs out of steps may have up to 50 meV left. The size correction (after Kumagai and Oba) uses a static permittivity of 7.8 to 15.4 by axis. Of two sites it is on the one that is lowest at a charge of 0, by 0.02 eV in PBEsol. Its other charges were started only there, and on another site its levels may differ.", "An electron that might trap itself beside it wasn't sought. Only the nearest neighbours are listed, so longer bonds may be left out.", "The remaining notes are on the crystal's structure and ground state.", "The gap in r²SCAN+rVV10 is typically 20 to 30% too narrow, by our tests."], "caution": "The crystal's structure or ground state is in some doubt; see the notes after the results.", "structure": {"cell": {"a": 4.483, "b": 9.458, "c": 11.921, "beta": 107.48}, "sites": [["As", "4e", 0.053, 0.1288, 0.2785], ["As", "4e", 0.2881, 0.673, 0.9833], ["Se", "4e", 0.1802, 0.0825, 0.6633], ["S", "4e", 0.0602, 0.7044, 0.5987], ["S", "4e", 0.3688, 0.6313, 0.3831]], "relaxed_in": "r²SCAN+rVV10", "starting_structure": "a calculated one from the Alexandria database"}, "values": {"host_band_gap_eV": 1.79, "stable_charges": [0], "transition_levels": [], "formation_energy_with_fermi_level_at_valence_band_top_eV": {"0": -0.02}, "formation_energy_with_fermi_level_in_mid_gap_eV": -0.02, "growth_for_these_energies": {"favours_the_defect": "most", "chemical_potentials_from_elements_at_0_K_eV": {"Se": 0.0, "S": -0.05}, "in_equilibrium_with": ["the phases into which the crystal would decompose, in its place", "solid As₂S₃ from the Materials Project", "solid As₂Se₂S from our own calculations"]}}, "ground_state": {"method": "r²SCAN+rVV10", "program": "our DFT code", "energy_above_hull_meV_per_atom": 20, "magnetic_order": "none"}, "notes_on_the_results": {"notes": ["Aligned by the mean electrostatic potential, HSE06's valence-band top lies 0.31 eV below r²SCAN+rVV10's, and its conduction-band bottom 0.25 eV above r²SCAN+rVV10's, whose gap is 1.23 eV with the supercell's settings. Unless it is said below, a deep level stays put while those edges move, so its depth changes by that edge's shift.", "The defect is neutral at every Fermi level, with no level in the gap.", "At a charge of 0, it has 2 As at 2.40 to 2.45 Å, where S had 2 As at 2.26 to 2.31 Å.", "These energies put the crystal 12 meV per atom above its competing phases of other formulas, which is within the functional's error, so it is taken as level with them, which narrows the chemical potentials' range or fixes them.", "When neutral it costs about nothing, so it mixes freely with the host.", "The remaining notes are on the crystal's structure and ground state.", "The crystal lies 20 meV per atom above another structure of this formula, one from our own calculations in space group P2_1/c too but with its atoms arranged differently."]}, "run_times": {"this_property": ["Our DFT code, r²SCAN single point, 2 runs (20 atoms): 12 s (20 k-points) and 32 s (84 k-points) on 4 vCPUs (Intel Xeon 6975P-C).", "Our DFT code, r²SCAN single point with band energies, 2 runs (20 atoms, 20 k-points): 24 s (bands at 19 k-points) and 32 s (bands at 63 k-points) on 4 vCPUs.", "Our DFT code, r²SCAN single point with band energies (20 atoms, 48 k-points, bands at 4 k-points): 7 s on 16 vCPUs (AMD EPYC).", "Our DFT code, HSE06 single point with band energies (20 atoms, 45 k-points, bands at 2 k-points): 4.6 min on 32 vCPUs (AMD EPYC).", "Our DFT code, r²SCAN DFPT Γ-point phonons, permittivity and Born charges with their ground state (20 atoms, 48 k-points, further k-points of its own for the field's response): 8 s on one H100 GPU.", "pydefect, finite-size charge corrections, 12 runs: 2 to 3 s each on 4 vCPUs, summing to 27 s.", "Its runs, timed or not, include those on the perfect crystal, and any on an element, but not those behind its hull of competing phases."]}}